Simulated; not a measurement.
{"fragment": "RhF6", "formula": "RhF6", "covered_by": "N(CH3)2*, 6 in the cell, or 3.8 a nm²", "face": "MnP-type RhSi(011)", "about": "Part of a network of reactions for the thermal atomic layer deposition of RhSi on itself. The slab was cut from the crystal at rev-vdW-DF2's lattice (a = 5.570, b = 3.107, c = 6.393 Å), and is 7.0 Å thick, with its lowest 50% of atoms held and Si outermost. In rev-vdW-DF2 it had the lowest surface energy of 38 endings of 9 low-index faces that aren't polar, each in its smallest cell, at chemical potentials midway between those of the film's equilibria with its two neighbouring solids. In rev-vdW-DF2's tests of this slab with Cl, CO and an adatom, a finer k-mesh than the energies' moved an energy of adsorption by up to 0.02 eV (1.2%), and more held layers by 0.05 eV (3.8%), where the percentages are of those energies' mean size. The film is taken to be this form of the crystal, though it may grow in another, or be amorphous.", "method": "Plane-wave PAW DFT in our DFT code. rev-vdW-DF2 made the structures and vibrations, from starts that learned potentials proposed, and r²SCAN+rVV10, optB88-vdW and RPBE are single points on those structures. optB88-vdW is close kin to rev-vdW-DF2, so their agreement shows little. RPBE has no dispersion, so it binds large fragments too weakly, to the slab and to each other. A star marks what is adsorbed. Energies are electronic, with no zero-point energy unless they say so. PET-MAD ran with D3 dispersion. The slab is Rh48Si48, with its lowest 48 atoms held, in a cell of 1.58 nm² by 25 Å, with a dipole correction. Its k-mesh is 2×2 shifted for structures and 2×2 shifted for energies, which are extrapolated from a Gaussian smearing of 0.2 eV. Each energy had a search for lower electronic states. rev-vdW-DF2's also tested for a magnet, and the other methods have spin only where it found one. In a bond or a structure the slab's atoms are marked (s) and the layer's (l), and z is from the slab's highest atom under the layer alone. Atoms count as bonded within 1.22 times the sum of their covalent radii plus 0.1 Å, and hollows of different stacking aren't told apart. Wavenumbers are with the slab held still, so by the reduced mass the stretch of a bond to one of its atoms is too low, by up to about half where that atom is much the lighter. The layer is held still too, so the stretch of a heavy atom's bond to one of its light atoms can be several times too low. The layer's copies are spectators, and whatever the equation names is added to them. Every structure has that same count, which stay whole on the slab but are arranged anew, and its energy is taken against the layer alone, as its own search arranged it, which needn't be the lowest way. What is added can squeeze the spectators into the rest of a small cell, which can cost more than on a wide face at this coverage. Only a metal atom that is added, bare or in a complex, may bond to spectators, and not if one of its ligands is their like. Any other bond to one counts as another species, and so as another step. Whether such a layer would form, or last at a process's temperature, isn't tested here.", "the_layer_alone_in_rev-vdW-DF2": {"copies_by_their_bonds": {"N to 1 Si": 6}}, "known_errors": ["Against 9 binding energies of H, O and small molecules on Ru, Rh and Ir, derived from measurements, the mean absolute error was 0.33 eV (29% of the mean size) in rev-vdW-DF2, 0.49 (43%) in r²SCAN+rVV10, 0.33 (29%) in optB88-vdW and 0.29 (25%) in RPBE. In rev-vdW-DF2, all of them were too strong. RPBE's error is mostly that of NH₃ and two alkanes, which it binds too weakly or not at all. In rev-vdW-DF2, 7 differences between them of over 0.2 eV (0.61 on average) were 25% off, and 100% had the right sign. So rev-vdW-DF2 missed our pass mark (0.2 eV and 25%, with differences under 50% off and 85% right in sign). Trends between faces are barely tested. No measured case had a halogen, a precursor or a large ligand, or was on Mo or a compound.", "In all 26 whole reactions that were checked against tabulated enthalpies (of metal halides, carbonyls and RuO₄), all four methods put the way from the gaseous precursor to the film too far uphill, by a mean 1.6 to 1.9 eV a molecule (47% to 57% of the mean size). Their spread doesn't show this error, and how it's shared among the steps is unknown.", "That check is of clean faces. Among spectators only two values were checked, water's binding among O on Ru and CO's barrier to burning among O on Rh (with 0.44 of a layer, against the measured 0.5), and the mean absolute error was 0.18 eV (20% of the mean size) in rev-vdW-DF2, 0.33 (37%) in r²SCAN+rVV10, 0.18 (21%) in optB88-vdW and 0.27 (30%) in RPBE. These are too few for a pass.", "A lower arrangement may exist. A fragment that is no step's reactant has seldom had such a start.", "Of 161 random states and tops on covered faces, a search twice as long from another seed found one lower by over 0.1 eV for 29 (18%), by 1.12 eV at most, and only a higher one for 25. It found one for 1 of the 2 that had none.", "In 14 random cases with no spin in the narrower cells, VASP's r²SCAN+rVV10 gave the saddles' heights over their two ends within 0.008 eV of this program's on average (1.0% of their mean size), and 0.04 eV at worst."], "search": "The learned potential PET-MAD relaxed 56 starts, and then 32 changes to the lowest. The starts brought the free molecule down onto the layer or into a hole in it, or took its poses from the clean face, so a lower form may lie behind a barrier. Some were set aside, as it broke up (2 starts). Another learned potential relaxed the lowest again. DFT relaxed 3 of the proposed structures.", "reaction": "RhF6(g) → RhF6*", "its_energy_eV": {"covered": {"rev-vdW-DF2": -6.76, "r²SCAN+rVV10": -7.48, "optB88-vdW": -7.23, "RPBE": -5.28, "range": "2.20 eV, 33% of their mean size (0.72 eV without RPBE)", "signs": "agree"}}, "in_rev-vdW-DF2": {"bonded": "F to 1 Si (×2); F to 1 Rh", "bonds_to_the_slab_Å": {"F5–Si(s)": [1.69], "F6–Si(s)": [1.69], "F7–Rh(s)": [2.26]}, "own_bonds_Å": {"Rh1–F2": 1.9, "Rh1–F3": 1.91, "Rh1–F4": 1.9, "Rh1–F5": 2.21, "Rh1–F6": 2.16, "Rh1–F7": 2.01}, "bader_charge_e": -2.38, "bader_charges_e": {"Rh1": 1.62, "F2": -0.56, "F3": -0.58, "F4": -0.55, "F5": -0.83, "F6": -0.83, "F7": -0.64}, "work_function_eV": {"the_layer_alone": 3.89, "with_it": 5.25}, "to_the_nearest_spectators_Å": ["F2–H(l) 2.17", "F6–H(l) 2.35", "F4–H(l) 2.64"], "structure_Å": "Rh1 0.00 0.00 2.64; F2 -0.42 -1.57 3.62; F3 -1.05 1.11 3.79; F4 1.62 0.32 3.57; F5 -1.86 -0.49 1.54; F6 0.61 1.74 1.52; F7 1.04 -1.04 1.26; Si(s) -1.82 -0.79 -0.12; Si(s) 0.64 1.83 -0.17; Rh(s) 0.47 -0.54 -0.87; H(l) -2.18 -2.73 3.08; H(l) 2.38 3.19 2.06; H(l) 3.58 -0.51 2.00"}, "notes": ["So that value says nothing of the layer's effect, and isn't given."], "run_times": ["a search for a fragment's layers with the learned potential PET-MAD (186 atoms): 5,794 s on 16 vCPUs (AMD EPYC).", "anneals by molecular dynamics, and relaxations with a learned potential, and not DFT (150 atoms): 97 s on one shared H100.", "relaxations with a learned potential, and not DFT, 2 runs (150 to 157 atoms): 1 to 2 s each on one shared H100.", "rev-vdW-DF2 relaxation of a slab in our DFT code, 8 runs (150 to 157 atoms): 205 to 684 s each on 16 vCPUs (AMD EPYC, Intel Xeon).", "rev-vdW-DF2 single point on a slab in our DFT code, with a search for lower electronic states, 3 runs (150 to 157 atoms): 92 to 881 s each on 16 vCPUs (AMD EPYC, Intel Xeon).", "a search for a fragment's poses with the learned potential PET-MAD (103 atoms): 1,405 s on 16 vCPUs (AMD EPYC).", "a search for a fragment's poses among spectators with the learned potential PET-MAD (157 atoms): 628 s on 16 vCPUs (AMD EPYC).", "r²SCAN+rVV10 single point on a slab in our DFT code, with a search for lower electronic states, 2 runs (150 to 157 atoms): 163 to 214 s each on 16 vCPUs (AMD EPYC).", "optB88-vdW single point on a slab in our DFT code, with a search for lower electronic states, 2 runs (150 to 157 atoms): 40 to 67 s each on 16 vCPUs (AMD EPYC).", "RPBE single point on a slab in our DFT code, with a search for lower electronic states, 2 runs (150 to 157 atoms): 39 to 48 s each on 16 vCPUs (AMD EPYC).", "rev-vdW-DF2 force constants of an adsorbate by finite differences in our DFT code, 2 runs (157 atoms): 550 to 589 s each on 16 vCPUs (AMD EPYC, Intel Xeon)."]}